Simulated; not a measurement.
{"formula": "Ba5Ga5Bi", "space_group": "P-6m2", "property": "electric field gradients and quadrupole couplings", "method": {"name": "r²SCAN", "program": "dft", "known_error": "In our tests on 74 crystals, 83 quadrupole couplings of various elements lay typically 10% from the measured ones, and within 25% four times in five, though small ones can be far off."}, "notes": ["The gradients are for atoms at rest. Vzz is the tensor's principal value of largest size. A coupling is the size of eQVzz/h, for the isotope's tabulated quadrupole moment Q (Stone, IAEA, INDC(NDS)-0833, 2021, and for Bi arXiv:2503.19488). A site's number counts its element's sites in the structure's order. The gradients are calculated with harder PAW data than usual, which can change the gradients at elements other than Bi by about a tenth.", "Spin–orbit coupling is left out, which can move the gradients at and beside Bi. In our tests it moved some heavy elements' by next to nothing, and Bi's in Bi₂Se₃ by over half."], "caution": "Some of these results are doubtful; see the notes after them.", "values": {"sites": {"Ba1": {"Vzz_1e21_V_per_m2": -6.75, "asymmetry": 0.0, "isotope": "137Ba", "quadrupole_coupling_size_MHz": 38.5, "highest_NQR_line_MHz": 19.3}, "Ba2": {"Vzz_1e21_V_per_m2": 1.38, "asymmetry": 0.0, "isotope": "137Ba", "quadrupole_coupling_size_MHz": 7.85, "highest_NQR_line_MHz": 3.93}, "Ba3": {"Vzz_1e21_V_per_m2": -6.2, "asymmetry": 0.0, "isotope": "137Ba", "quadrupole_coupling_size_MHz": 35.4, "highest_NQR_line_MHz": 17.7}, "Ga1": {"Vzz_1e21_V_per_m2": -0.55, "asymmetry": 0.0, "isotope": "69Ga", "quadrupole_coupling_size_MHz": 2.29, "highest_NQR_line_MHz": 1.14}, "Ga2": {"Vzz_1e21_V_per_m2": -4.43, "asymmetry": 0.37, "isotope": "69Ga", "quadrupole_coupling_size_MHz": 18.3, "highest_NQR_line_MHz": 9.36}, "Bi": {"Vzz_1e21_V_per_m2": -1.72, "asymmetry": 0.0, "Vzz_axis": "along c (towards a neighbouring Ba)", "isotope": "209Bi", "quadrupole_coupling_size_MHz": 17.6, "highest_NQR_line_MHz": 2.93}}}, "structure": {"cell": {"a": 6.024, "c": 11.002}, "sites": [["Ba", "1a", 0, 0, 0], ["Ba", "2h", "1/3", "2/3", 0.33], ["Ba", "2i", "2/3", "1/3", 0.2218], ["Ga", "2g", 0, 0, 0.3271], ["Ga", "3k", 0.8187, 0.1813, 0.5], ["Bi", "1c", "1/3", "2/3", 0]], "relaxed_in": "r²SCAN", "starting_structure": "a calculated one, made by putting other elements into a structure from the Materials Project or the Crystallography Open Database and relaxing it with the learned potential PET-OMat"}, "ground_state": {"method": "r²SCAN", "program": "dft", "energy_above_hull_meV_per_atom": 16, "magnetic_order": "none"}, "notes_on_the_results": {"notes": ["At Bi, a coarser mesh of k-points changes the gradient by 5%.", "By Löwdin's projections, Bi's p orbital along the axis of Vzz holds 1.26 electrons, and the two across it 1.29 each on average. These counts move charge from anions to cations, so they compare only between sites with like neighbours, and to about 0.03 electron. In our tests an imbalance of under 0.2 electron followed the gradient poorly.", "At Ba1, Ba2, Ba3, Ga1 and Ga2, a coarser mesh of k-points may change the gradient by up to a quarter, or by 0.04 × 10²¹ V/m² where it is small."]}, "run_times": {"this_property": ["r²SCAN single point with electric field gradients (11 atoms, 726 k-points, 800 eV cutoff): 53 s on 16 vCPUs (AMD EPYC).", "r²SCAN single point with electric field gradients (11 atoms, 320 k-points, 800 eV cutoff): 87 s on 4 vCPUs (AMD EPYC).", "r²SCAN single point (11 atoms, 320 k-points): 39 s on 4 vCPUs (AMD EPYC).", "Together these used 23 vCPU-minutes."]}}